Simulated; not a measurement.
{"formula": "La2Pd4InGa3", "space_group": "P-4m2", "property": "surface energy and work function", "of": {"face": "(0 0 1)", "terminations": ["Ga, with 2 Pd at 1.20 Å beneath it as cut", "La, with Pd at 1.19 Å beneath it as cut"]}, "method": {"name": "r²SCAN on a slab", "program": "dft", "known_error": "In our r²SCAN tests, work functions were 0.2 eV too low on average and up to 0.7 (37 faces of 16 crystals), and five elements' mean surface energies within 21% of measurement; compounds' are untested."}, "notes": ["The surface stress is rough: in our test on one face of a metal, it went from 0.8 to 1.9 N/m with the mesh and the thickness.", "The cut breaks 20.2 La–Ga (3.40 Å), 20.2 La–Pd (3.34 Å) and 5.1 Pd–Ga (2.48 Å) bonds per nm², for the two new faces together.", "The slab's two sides differ, so its energy and stress are their means, and any pair of numbers is in the order of the terminations.", "The slab is bare and stoichiometric. A learned potential (PET-OMat) chose its cut and starting positions, from which r²SCAN relaxed it, with its middle held. A reconstruction may have been missed, and no other thickness was tried."], "structure": {"cell": {"a": 4.45, "c": 10.295}, "sites": [["La", "2g", 0, 0.5, 0.2424], ["Pd", "1a", 0, 0, 0], ["Pd", "1b", 0.5, 0.5, 0], ["Pd", "2g", 0, 0.5, 0.6425], ["In", "1c", 0.5, 0.5, 0.5], ["Ga", "1d", 0, 0, 0.5], ["Ga", "2g", 0, 0.5, 0.8831]], "relaxed_in": "r²SCAN", "starting_structure": "a calculated one from the Alexandria database", "slab": {"atoms": 20, "thickness_A": 20.6, "surface_cell": {"a": 4.45, "b": 4.45, "gamma": 90.0}}}, "values": {"mean_surface_energy_J_per_m2": 1.28, "work_function_eV": [4.46, 2.3], "mean_tensile_surface_stress_averaged_over_directions_N_per_m": 1.6, "outer_atoms_move_out_from_slab_middle_A": [{"Ga": -0.05}, {"La": -0.27}]}, "ground_state": {"method": "r²SCAN", "program": "dft", "energy_above_hull_meV_per_atom": 12, "magnetic_order": "none"}, "notes_on_the_results": {"notes": ["Another cut of this face gives 1.22 J/m², as the mean of its two sides."]}, "run_times": {"this_property": ["The learned potential PET-OMat, first guess at the structure, which DFT may not use (10 atoms): 9 s on 4 vCPUs (Intel Xeon).", "The learned potential PET-OMat, screening and relaxations of candidate slabs, 3 runs (at most 112 atoms): from 32 s (1 face) to 4.2 min (13 faces) on 16 vCPUs, summing to 5.3 min.", "r²SCAN relaxation in a fixed cell, 4 runs (cell with vacuum): from 59 s (30 atoms, 36 k-points, 5 steps) to 2.1 min (40 atoms, 18 k-points, 8 steps) on 16 vCPUs (Intel Xeon), summing to 6.2 min.", "r²SCAN single point, 8 runs: from 31 s (10 atoms, 1,183 k-points) to 1.7 min (40 atoms, 91 k-points, cell with vacuum) on 16 vCPUs, summing to 8.0 min.", "Together these used 5.2 vCPU-hours.", "These runs were for 4 cuts of its faces together."]}}